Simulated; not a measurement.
{"formula": "CeDyS3", "space_group": "Pnma", "property": "a calculation that gave no result", "of": {"calculation": "the phonons' Boltzmann equation", "settings": {"functional": "r2SCAN", "temperature": 300, "grain": 100}}, "method": {"name": "the phonons' Boltzmann equation, for the crystal as relaxed in r²SCAN", "program": "our DFT code"}, "notes": ["The remaining notes are on the crystal's structure and ground state.", "Dy is calculated as trivalent, with its 4f electrons held in the core, so their moment and levels are left out. Its PAW file is pslibrary's, regenerated with an added f projector that was set by agreement with VASP.", "r²SCAN leaves the 4f electron of trivalent Ce at the Fermi level, which can make an insulator a metal. A partly filled 4f shell has several states in r²SCAN, and a calculation can end in one that is up to 0.1 eV per atom above the lowest.", "Beside the open 4f shell of trivalent Ce, Eu or Yb, the gap in r²SCAN usually opens at the 4f levels, and was 4 to 8 times too narrow in our tests on five oxides.", "r²SCAN can choose the wrong magnetic order, or give one to a crystal that really has none."], "caution": "Some of these results are doubtful; see the notes after them.", "structure": {"cell": {"a": 7.414, "b": 4.011, "c": 15.393}, "sites": [["Ce", "4c", 0.1425, 0.25, 0.2007], ["Dy", "4c", 0.2688, 0.25, 0.9563], ["S", "4c", 0.0122, 0.25, 0.3959], ["S", "4c", 0.1507, 0.25, 0.784], ["S", "4c", 0.3735, 0.25, 0.5618]], "relaxed_in": "r²SCAN", "starting_structure": "a calculated one from the Materials Project"}, "ground_state": {"method": "r²SCAN", "program": "our DFT code", "energy_above_hull_meV_per_atom": 3, "magnetic_order_without_the_4f_moments_of_Dy": "ferromagnetic", "kind_of_order_is_decided_in_this_method": false}, "notes_on_the_results": {"notes": ["Those differ slightly, which adds to the error of any difference between the runs, and can by itself fail a check.", "The conductivity isn't settled, since in 1 of the first 2 pairs of displaced supercells the electrons settled with other magnetic moments than the crystal's at rest.", "The remaining notes are on the crystal's structure and ground state.", "The magnetic order is undecided, since the lowest states are too close to rank with confidence.", "The gap depends on the order: in r²SCAN and on the same k-points, another state, with opposed spins and no net moment, has a gap that is 0.06 eV wider.", "A distortion to a lower symmetry shifts atoms by up to 0.03 Å, which is averaged out in the structure that is given."]}, "run_times": {"this_calculation": ["Drawing of randomly displaced supercells: 2 s on 4 vCPUs (AMD EPYC).", "Our DFT code, r²SCAN single point, 2 runs (spin-polarised): 28 min (120 atoms, 12 k-points) and 34 min (200 atoms, 2×2×2 k-mesh) on 16 vCPUs (AMD EPYC).", "Our DFT code, r²SCAN single point (200 atoms, 2×2×2 k-mesh, spin-polarised): 30 min on 32 vCPUs (AMD EPYC).", "Our DFT code, r²SCAN single point, with its SCF unconverged (120 atoms, 12 k-points, spin-polarised): 2.5 h on 16 vCPUs (AMD EPYC).", "Our DFT code, r²SCAN single point (120 atoms, 12 k-points, spin-polarised): 6.4 h on 32 vCPUs (AMD EPYC).", "Together these used 279 vCPU-hours."]}}